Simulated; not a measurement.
{"formula": "NaLi4Cu3F12", "space_group": "Im-3", "property": "electric field gradients and quadrupole couplings", "method": {"name": "r²SCAN", "program": "dft", "known_error": "In our tests on 74 crystals, none a known magnet or with a U, 83 quadrupole couplings lay typically 10% from the measured ones, but small ones can be far off, and in four salts with nearly degenerate d orbitals Fe's Mössbauer splittings were mostly 1.6 to 3 times too large."}, "notes": ["The gradients are for atoms at rest. Vzz is the tensor's principal value of largest size. A coupling is the size of eQVzz/h, for the isotope's tabulated quadrupole moment Q (Stone, IAEA, INDC(NDS)-0833, 2021).", "The gradients are those of the magnetic state, whose order, uneven filling of the orbitals or slight distortion can give a site a gradient or an asymmetry that the structure's symmetry forbids. Where it makes a site's atoms differ, the largest is given. An NQR line leaves out the hyperfine field of that order, which would split it.", "The remaining notes are on the crystal's structure and ground state.", "Without a U, r²SCAN can turn an insulating oxide or halide with moments into a metal.", "r²SCAN can give a metal moments that are too large, or that the real one lacks, and can choose the wrong order."], "caution": "Some of these results are doubtful; see the notes after them.", "structure": {"cell": {"a": 7.352}, "sites": [["Na", "2a", 0, 0, 0], ["Li", "8c", 0.25, 0.25, 0.25], ["Cu", "6b", 0, 0.5, 0.5], ["F", "24g", 0, 0.1723, 0.3172]], "relaxed_in": "r²SCAN", "starting_structure": "a calculated one from the Alexandria database"}, "values": {"sites": {"Na": {"Vzz_1e21_V_per_m2": 0.0}, "Li": {"Vzz_1e21_V_per_m2": 0.03}, "Cu": {"Vzz_1e21_V_per_m2": -17.1, "asymmetry": 0.09, "Vzz_axis": "along ⟨100⟩", "isotope": "63Cu", "quadrupole_coupling_size_MHz": 91.1, "highest_NQR_line_MHz": 45.6}, "F": {"Vzz_1e21_V_per_m2": 11.8, "asymmetry": 0.2}}}, "ground_state": {"method": "r²SCAN", "program": "dft", "energy_above_hull_meV_per_atom": 27, "magnetic_order": "ferromagnetic", "kind_of_order_is_decided_in_this_method": false}, "notes_on_the_results": {"notes": ["Among the atoms of Cu, Vzz lies along 3 different directions.", "By Löwdin's projections, Cu's d orbitals hold 9.12 electrons, and dxy + dx²−y² − (dxz + dyz)/2 − dz² is −0.77, with z along the axis of Vzz. These counts move charge from anions to cations, so they compare only between sites with like neighbours, and to about 0.03 electron. A positive imbalance makes Vzz more positive, but uneven p orbitals, which aren't counted, often outweigh it.", "At Li and F, a coarser mesh of k-points may change the gradient by up to a quarter, or by 0.04 × 10²¹ V/m² where it is small.", "At Li the asymmetry comes out as 0.00, and 7Li's coupling and highest NQR line as 0.03 and 0.015 MHz. Only Vzz is given as a value, and it shows only that the gradient is near zero, since in a metal so small a one may be mostly the k-mesh's noise.", "The remaining notes are on the crystal's structure and ground state.", "The magnetic order is undecided, since the lowest states are too close to rank with confidence.", "The ground state's Fermi level lies less than 0.1 eV above a gap of about 0.5 eV, with 2 electrons between them for every 20 atoms, and less than 0.1 eV below a gap of about 1.7 eV, with 1 hole between them for every 20 atoms. A functional without exact exchange, or a high symmetry, can spread out a carrier that the real crystal traps."]}, "run_times": {"this_property": ["r²SCAN single point with electric field gradients, 2 runs (20 atoms, spin-polarised): 25 s (8×8×8 k-mesh) and 33 s (864 k-points) on 16 vCPUs (Intel Xeon).", "r²SCAN single point (20 atoms, 8×8×8 k-mesh, spin-polarised): 30 s on 16 vCPUs (Intel Xeon).", "Together these used 23 vCPU-minutes."]}}